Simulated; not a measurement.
{"formula": "V2Pd6Pt", "space_group": "C2/m", "property": "Bader charges", "method": {"name": "r²SCAN, with Bader's analysis of the density", "program": "our DFT code", "known_error": "In our tests on over 100 crystals, our DFT code's and VASP's mean charges of an element differed by 0.01 e in the median, and by about 0.3 e at most, in perchlorates, where our DFT code's match a calculation with all the electrons."}, "notes": ["Sites are numbered by element in the order of the structure's list, and are given only where an element's atoms differ by 0.05 e or more.", "A Bader charge is not an oxidation state: in a salt it's usually smaller, and in an alloy it also counts how the atoms share the space.", "Our own script averages the atoms' charges, and gives any maximum of the density on a bond between two like atoms of a non-metal or metalloid to those atoms.", "Electrons between the atoms, as in an electride, count as an atom's unless the density has a maximum there.", "The values leave out spin–orbit coupling.", "The remaining notes are on the crystal's structure and ground state.", "r²SCAN can give a metal moments that are too large, or that the real one lacks, and can choose the wrong order."], "values": {"mean_charges_e": {"V": 1.27, "Pd": -0.31, "Pt": -0.69}, "charges_of_unlike_sites_e": {"Pd1": -0.42, "Pd2": -0.31, "Pd3": -0.19}, "mean_basin_volumes_Å3": {"V": 10.0, "Pd": 15.7, "Pt": 17.7}}, "structure": {"cell": {"a": 11.748, "b": 3.818, "c": 6.183, "beta": 108.33}, "sites": [["V", "4i", 0.4426, 0, 0.6725], ["Pd", "4i", 0.1051, 0, 0.6625], ["Pd", "4i", 0.2187, 0, 0.3375], ["Pd", "4i", 0.3345, 0, -0.0006], ["Pt", "2a", 0, 0, 0]], "relaxed_in": "r²SCAN", "starting_structure": "a calculated one from the Alexandria database"}, "ground_state": {"method": "r²SCAN", "program": "our DFT code", "energy_above_hull_meV_per_atom": 26, "magnetic_order": "antiferromagnetic"}, "run_times": {"this_property": ["Our DFT code, r²SCAN single point with Bader charges (18 atoms, 378 k-points, spin-polarised): 2.1 min on 16 vCPUs (AMD EPYC)."]}}